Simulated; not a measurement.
{"formula": "TiNb2O6", "space_group": "C2", "property": "relaxed structure and formation energy", "method": {"name": "r²SCAN+U (U = 1.4 eV on Ti)", "program": "dft", "known_error": "On oxides and halides with a U in our tests, it missed measured formation enthalpies by 0.03 eV per atom and volumes by 1% on average. Its competing phases and elements may have used any of our builds. Put on one zero, their energies agreed within 0.13 meV per atom in nine of ten, but about one magnetic run in fifty ended in another state."}, "notes": ["A learned potential took the relaxation's first steps, and DFT finished it. No distortion of lower symmetry was looked for, except any that an order of spins or orbitals brings, so the crystal may be unstable against one.", "The hull is built from a list of measured and predicted phases of these elements, in the same method. Most of those were relaxed by a learned potential and then loosely by DFT, which in a few left the potential's cell as it was.", "The energies of the metals with a U, and of O₂, F₂ and Cl₂, each have a shift that is fitted to measured formation enthalpies.", "The states at the Fermi level are averaged over about 0.1 eV.", "A label such as Ti1 counts that element's sites, in the structure's order.", "The formation energy is relative to Ti's fitted energy, bcc Nb and O₂'s fitted energy.", "Our list of phases has no other structure of this formula, so none was compared.", "r²SCAN+U can choose the wrong magnetic order, or give one to a crystal that really has none.", "A U can give moments to a compound with one d electron that really has none, as it does the metal SrVO₃, and VO₂, whose ions really pair.", "With a U, an order of the d orbitals can distort a crystal far more than it really does."], "caution": "Some of these results are doubtful; see the notes after them.", "structure": {"cell": {"a": 15.148, "b": 8.65, "c": 4.65, "beta": 91.42}, "sites": [["Ti", "2a", 0, 0, 0], ["Ti", "4c", 0.1677, 0.4769, 0.5112], ["Nb", "2a", 0, 0.3621, 0], ["Nb", "2b", 0, 0.6944, 0.5], ["Nb", "4c", 0.1543, 0.1553, 0.5047], ["Nb", "4c", 0.1793, 0.811, 0.9998], ["O", "4c", 0.0549, 0.5024, 0.2733], ["O", "4c", 0.0555, 0.1724, 0.2407], ["O", "4c", 0.0584, 0.8256, 0.2389], ["O", "4c", 0.1023, 0.3186, 0.7579], ["O", "4c", 0.1103, 0.6614, 0.7406], ["O", "4c", 0.1125, 0.9843, 0.7862], ["O", "4c", 0.22, 0.9798, 0.2731], ["O", "4c", 0.2214, 0.3136, 0.2446], ["O", "4c", 0.2239, 0.6528, 0.265]], "relaxed_in": "r²SCAN+U (U = 1.4 eV on Ti)", "before_relaxation": {"source": "a calculated one from the Alexandria database", "space_group": "P321", "cell": {"a": 8.779, "c": 4.709}, "sites": [["Ti", "1a", 0, 0, 0], ["Ti", "2d", "1/3", "2/3", 0.4962], ["Nb", "3e", 0.6423, 0, 0], ["Nb", "3f", 0.3115, 0, 0.5], ["O", "6g", 0.1075, 0.8848, 0.7726], ["O", "6g", 0.1119, 0.5498, 0.7375], ["O", "6g", 0.2132, 0.772, 0.2669]]}}, "values": {"formation_energy_eV_per_atom": -2.991, "energy_above_hull_meV_per_atom": 45, "band_gap_eV": 0.0, "states_at_fermi_level_per_eV_per_atom": 0.23, "unenhanced_sommerfeld_coefficient_mJ_per_K2_per_mol_of_atoms": 0.54, "density_g_per_cm3": 5.39, "volume_Å3_per_atom": 11.28, "magnetic_order": "antiferromagnetic", "kind_of_order_is_decided_in_this_method": true, "net_moment_μB_per_formula_unit": 0.0, "dimensions_of_bonding": 3, "is_polar": true, "nearest_neighbours_Å": {"Nb–O": 1.9, "Ti–O": 1.95}, "neighbours": {"Ti1 and Ti2": "6 O at 1.95 to 2.12 Å [TiO₆ octahedron, angles 81 to 98°]", "Nb1, Nb2 and Nb4": "6 O at 1.90 to 2.17 Å [NbO₆ octahedron, uneven bonds, angles 78 to 106°]", "Nb3": "6 O at 1.92 to 2.12 Å [NbO₆ octahedron, uneven bonds, angles 81 to 102°]", "O1, O2, O4, O5, O6, O7, O8 and O9": "2 Nb at 1.91 to 2.15 Å and 1 Ti at 1.95 to 2.12 Å", "O3": "2 Nb at 1.90 and 2.17 Å and 1 Ti at 2.06 Å"}, "shortest_distances_of_other_pairs_Å": {"Ti–Nb": 2.79, "Nb–Nb": 3.63}, "lowest_mixture_of_other_formulas": [{"formula": "TiNbO4", "space_group": "C2/m", "share_of_atoms": 0.667, "formation_energy_eV_per_atom": -3.109, "structure_is_from": "Alexandria"}, {"formula": "NbO2", "space_group": "I4_1/a", "share_of_atoms": 0.333, "formation_energy_eV_per_atom": -2.891, "structure_is_from": "the Materials Project"}], "energy_above_that_mixture_meV_per_atom": 45}, "notes_on_the_results": {"notes": ["The crystal's relaxation began in space group P321 with 27 atoms in the primitive cell, and didn't keep that symmetry.", "Through its 6 O, each Ti shares edges with 3 Nb, and corners with 6 Nb. Through their 6 O, Nb1 and Nb4 each share an edge with 1 Ti, and corners with 4 Ti and 6 Nb (Nb–O–Nb 127 to 142°). Through their 6 O, Nb2 and Nb3 each share edges with 2 Ti, and corners with 2 Ti and 6 Nb (Nb–O–Nb 127 to 142°).", "Occupations of the d shells' natural orbitals, out of 1 for each spin, with U = 1.4 eV on Ti: Ti1, majority 0.89, 0.26, 0.21, 0.13, 0.11 and minority 0.23, 0.20, 0.10 × 2, 0.07; Ti2, majority 0.79, 0.25, 0.20, 0.17, 0.12 and minority 0.23, 0.19, 0.17, 0.11, 0.10.", "The electrons with a U may settle in several states, and this is the lowest that a search found in this cell. The orbitals with a U have less symmetry than the starting structure, and the atoms were free to follow.", "The crystal comes out as a metal with its U, which suits insulators: a U favours moments, and an order of charges or orbitals that would open a gap can be missed."]}, "run_times": {"relaxation_and_ground_state": ["The learned potential PET-MAD, first guess at the structure, which DFT may not use (27 atoms): 10 s on 4 vCPUs (Intel Xeon).", "r²SCAN+U single point, 39 runs: from 27 s (27 atoms, 36 k-points, spin-polarised) to 8.2 min (27 atoms, 288 k-points, spin-polarised) on 4 vCPUs, summing to 65 min.", "r²SCAN+U single point, 3 runs (spin-polarised): from 4 s to 6 s (both of those: 27 atoms, 36 k-points) on one H100 GPU, summing to 15 s.", "r²SCAN+U single point, 14 runs (spin-polarised): from 20 s (27 atoms, 64 k-points, light settings) to 2.1 min (54 atoms, 144 k-points) on 16 vCPUs, summing to 11 min.", "r²SCAN+U search for the lowest filling of the orbitals, 3 runs (spin-polarised, light settings): from 1.7 min (54 atoms, 6 k-points) to 12 min (27 atoms, 16 k-points) on 4 vCPUs (Intel Xeon), summing to 26 min.", "r²SCAN+U relaxation, 3 runs (27 atoms, spin-polarised): from 8 s (288 k-points, 2 steps) to 17 s (180 k-points, 13 steps) on one H100 GPU, summing to 42 s.", "r²SCAN+U relaxation (27 atoms, 120 k-points, 12 steps): 2.9 min on 4 vCPUs (Intel Xeon 6975P-C).", "r²SCAN+U relaxation, 2 runs (spin-polarised): 3.0 min (27 atoms, 120 k-points, 10 steps) and 7.6 min (54 atoms, 72 k-points, 14 steps) on 16 vCPUs (AMD EPYC).", "r²SCAN+U single point, 4 runs (27 atoms, 64 k-points, spin-polarised, light settings): 94 s to 6.1 min each on 4 vCPUs (Intel Xeon), summing to 13 min.", "r²SCAN+U single point with band energies (54 atoms, 144 k-points, bands at 133 k-points, spin-polarised): 13 s on one H100 GPU.", "Together these used 13 vCPU-hours and 71 s of an H100."]}}